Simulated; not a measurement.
{"formula": "CsSc2F7", "space_group": "Cmmm", "property": "effective masses", "method": {"name": "r²SCAN without spin–orbit coupling or phonons, as the bare bands' conductivity masses, averaged over each edge's carriers at 300 K", "program": "The DFT code and BoltzTraP2 26.3.1", "known_error": "We have no test on bands as narrow as its holes', whose masses depend strongly on the functional, and whose real carriers often hop as small polarons, while in our tests the electrons' masses of 12 semiconductors were 8% off HSE06's."}, "notes": ["A carrier's mass is the harmonic mean over directions.", "The distance to the next band is the least at one k-point, among the states within 0.1 eV of the edge.", "Coordinates of k are in the reciprocal axes of the conventional cell.", "The remaining notes are on the crystal's structure and ground state.", "The gap of a halide in r²SCAN is typically 25 to 35% too narrow, by our tests."], "values": {"electron_mass_mₑ": 2.7, "electron_masses_by_direction_mₑ": {"along c": 1.4, "along b": 3.6, "along a": 9.6}, "electron_density_of_states_mass_mₑ": 3.6, "effective_density_of_conduction_states_at_300_K_per_cm3": 1.7e+20, "conduction_bottom_at": "zone-boundary point k = (0, 1, 0)", "distance_to_the_next_conduction_band_eV": 0.21, "hole_mass_mₑ": 3.7, "hole_masses_by_direction_mₑ": {"along b": 2.5, "along a": 3.6, "along c": 6.7}, "hole_density_of_states_mass_mₑ": 5.9, "effective_density_of_valence_states_at_300_K_per_cm3": 3.6e+20, "valence_top_at": "zone-boundary point k = (0.5, 0.5, 0.5)", "distance_to_the_next_valence_band_eV": 0.11}, "structure": {"cell": {"a": 6.512, "b": 11.096, "c": 4.116}, "sites": [["Cs", "2a", 0, 0, 0], ["Sc", "4j", 0, 0.31, 0.5], ["F", "2c", 0.5, 0, 0.5], ["F", "4i", 0, 0.3052, 0], ["F", "8q", 0.1903, 0.1515, 0.5]], "relaxed_in": "r²SCAN", "starting_structure": "a calculated one, made by putting other elements into a structure from the Materials Project or the Crystallography Open Database and relaxing it with the learned potential PET-OMat"}, "ground_state": {"method": "r²SCAN", "program": "dft", "energy_above_hull_meV_per_atom": 8, "magnetic_order": "none"}, "run_times": {"this_property": ["r²SCAN single point with band energies (10 atoms, 60 k-points, bands at 72 k-points): 10 s on 4 vCPUs (Intel Xeon).", "r²SCAN single point with band energies, 4 runs (10 atoms, 60 k-points): from 8 s (bands at 286 k-points) to 13 s (bands at 320 k-points) on 16 vCPUs (Intel Xeon), summing to 43 s.", "BoltzTraP2, band interpolation and Boltzmann transport (10 atoms, 6 bands, 553 irreducible k-points): 6 s on 4 vCPUs (AMD EPYC).", "Together these used 13 vCPU-minutes."]}}